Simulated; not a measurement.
{"material": "amorphous Si₆₇C₂₂N₁₁ at 2.581 g/cm³", "family": "covalent amorphous films", "design": {"base": "Si", "second": "C", "second_percent": 22, "third": "N", "third_percent": 11, "fourth": null, "fourth_percent": 0, "packing": 102}, "nominal_atomic_percent": {"C": 22.0, "N": 11.0, "Si": 67.0}, "method": "One cell of this glass, which learned potentials quenched from the melt and DFT then relaxed. One cell's values scatter about the glass's. Springs hindered gas molecules from forming while it was hot, and where there is Si they also hinder any O from bonding to C or H. The density is an input. So fast a quench leaves far more dangling bonds than a real film has, and the composition may really crystallise or unmix. VASP then calculated the cells in r²SCAN+rVV10 at one k-point, without spin. A cell counts as relaxed if no force is over 0.15 eV/Å. A learned potential proposes how the ions follow a strain or a field, and directions in which it slides are pinned. That can leave one cell's modulus a fifth too high. The moduli are Voigt's averages, an upper bound. Neighbours are counted within 0.4 Å of the sum of their covalent radii but not across four-membered rings, and their means are over the atoms other than hydrogen. The mean bond length averages each kind of bond's median, and leaves out bonds to hydrogen. The formation energy is from the elements' crystals and molecules, whose runs had their own cutoff and k-meshes, with no correction. The electrons' responses are plain r²SCAN's. The spectrum is of independent electrons on a finer mesh, with the empty bands raised by HSE06's shift. The index is at 633 nm, from ε∞ in a finite field, with that spectrum's dispersion. A defect's absorption can pull a cell's index below √ε∞.", "check_against_measurements": {"summary": "Against measurements on deposited films, at their measured densities, this method's mean error, and its root-mean-square error in a change, were: Young's modulus 15% high and 31% (9 cases, and 4 with no value); index 31% high and 76% (10 cases, and 7 with no value); dielectric constant κ 4% low and 23% (13 cases, and 1 with no value). Over amorphous materials of all sorts, they were 1% high and 2% for 50 bond lengths, and 1% high and 13% for 53 coordination numbers. The index did no better than predicting no change. No formation energy or thermal conductivity was compared.", "properties": {"Young's modulus": {"bar": "missed, with an error in a change of 31%, against a bar of 22% and 143% for predicting no change", "least_change_taken_as_resolved": "37%"}, "dielectric constant κ": {"bar": "missed, with an error in a change of 23%, against a bar of 15% and 40% for predicting no change", "least_change_taken_as_resolved": "27%"}, "mean bond length": {"bar": "missed, with an error in a change of 2.7% among films, against a bar of 2% and 22% for predicting no change", "least_change_taken_as_resolved": "4%"}, "mean coordination number": {"bar": "missed, with an error in a change of 13% (15% among films), against a bar of 10% and 69% for predicting no change", "least_change_taken_as_resolved": "17%"}}, "failed": {"refractive index": "an error in a change of 76%, against a bar of 3.5% and 18% for predicting no change"}}, "doubts": ["Its gap in r²SCAN is under 0.25 eV on the spectrum's finer mesh, and defect levels often inflate such a cell's ε∞, which here is 12.0."], "atoms_in_the_cell": {"C": 22, "N": 12, "Si": 68}, "density_g_per_cm3": 2.581, "youngs_modulus_gpa": 172.761, "mean_coordination": 3.843, "mean_bond_length_angstrom": 2.059, "formation_energy_ev_per_atom": -0.021, "pressure_gpa": -4.219, "static_dielectric_constant": 16.292, "refractive_index": 3.316, "bulk_modulus_gpa": 99.993, "shear_modulus_gpa": 71.268, "electronic_dielectric_constant": 11.997, "hse06_gap_between_levels_at_gamma_ev": 0.691, "failures": [], "structure_from_the_learned_potential": {"cubic_cell_side_angstrom": 11.465, "positions_angstrom": {"C": [[4.111, 5.072, 6.346], [8.73, 1.344, 5.032], [5.067, 10.068, 1.904], [5.819, 7.481, 0.129], [9.397, 5.837, 9.014], [8.166, 8.021, 6.944], [10.584, 6.096, 6.324], [1.818, 7.308, 6.889], [1.308, 2.029, 3.324], [3.325, 10.142, 9.125], [7.133, 7.566, 2.812], [5.668, 7.305, 5.402], [8.03, 5.568, 4.906], [10.393, 3.966, 4.023], [6.734, 5.522, 7.784], [3.889, 2.691, 4.608], [5.413, 9.939, 6.647], [9.097, 3.515, 6.992], [11.301, 1.631, 6.154], [3.956, 7.301, 2.562], [0.752, 8.634, 3.027], [2.218, 9.244, 0.744]], "N": [[5.429, 5.046, 3.631], [1.442, 6.351, 0.963], [2.958, 4.42, 2.431], [2.481, 2.673, 7.197], [6.45, 3.322, 5.721], [6.18, 9.431, 9.463], [9.55, 8.253, 4.584], [4.463, 7.499, 8.112], [2.146, 7.602, 9.869], [0.251, 4.048, 8.187], [2.797, 5.203, 8.695], [1.59, 4.866, 4.81]], "Si": [[9.92, 2.761, 5.447], [2.026, 9.135, 6.339], [10.733, 7.478, 3.363], [9.765, 0.406, 6.445], [9.738, 2.224, 1.21], [1.354, 4.613, 9.458], [10.243, 4.826, 7.684], [6.764, 8.77, 5.947], [6.461, 11.136, 1.124], [3.521, 10.558, 0.93], [0.186, 10.693, 9.902], [1.534, 4.609, 1.423], [4.011, 9.71, 5.372], [0.507, 1.549, 9.874], [5.5, 8.197, 1.805], [4.845, 9.214, 8.346], [4.134, 10.934, 3.393], [9.018, 6.935, 5.737], [7.752, 3.003, 2.108], [2.418, 3.513, 3.828], [3.238, 1.544, 6.053], [10.335, 9.374, 5.948], [8.783, 6.863, 1.922], [6.816, 1.677, 5.179], [6.601, 1.202, 8.59], [9.126, 8.174, 11.29], [8.786, 4.758, 3.342], [5.035, 1.603, 3.546], [4.086, 2.239, 10.982], [9.828, 2.462, 10.301], [5.278, 6.389, 6.983], [6.55, 6.334, 4.128], [6.26, 10.998, 10.227], [6.956, 8.079, 10.26], [6.505, 4.73, 9.564], [8.776, 4.659, 10.339], [1.849, 10.727, 8.016], [7.884, 6.871, 8.39], [4.005, 7.571, 4.467], [5.013, 4.057, 5.056], [1.129, 0.915, 4.931], [5.734, 1.977, 1.331], [0.806, 2.417, 7.667], [8.513, 10.582, 2.148], [10.193, 10.157, 0.42], [7.956, 8.949, 3.828], [5.478, 0.38, 6.707], [10.515, 7.223, 9.615], [5.182, 2.957, 9.106], [0.995, 6.551, 10.691], [1.896, 3.049, 11.103], [2.839, 6.928, 8.435], [2.177, 7.75, 1.868], [3.544, 3.972, 7.723], [0.724, 9.987, 1.68], [8.73, 1.13, 3.171], [4.344, 5.448, 2.313], [2.632, 6.054, 5.624], [11.38, 5.444, 4.697], [5.403, 5.791, 0.02], [11.387, 3.166, 2.586], [11.415, 7.525, 7.251], [2.026, 0.447, 2.373], [7.571, 4.441, 6.42], [2.121, 9.27, 10.313], [8.796, 1.929, 8.142], [0.771, 9.886, 4.558], [3.997, 11.451, 10.345]]}}, "structure_relaxed_by_dft": {"cubic_cell_side_angstrom": 11.465, "positions_angstrom": {"C": [[4.117, 5.079, 6.357], [8.717, 1.338, 5.011], [5.056, 10.094, 1.916], [5.817, 7.497, 0.136], [9.421, 5.8, 9.01], [8.211, 8.038, 6.939], [10.597, 6.085, 6.311], [1.817, 7.298, 6.895], [1.291, 2.023, 3.319], [3.329, 10.166, 9.11], [7.134, 7.591, 2.817], [5.674, 7.327, 5.41], [8.022, 5.565, 4.916], [10.376, 3.953, 4.019], [6.74, 5.539, 7.786], [3.887, 2.701, 4.614], [5.414, 9.95, 6.65], [9.098, 3.513, 6.992], [11.303, 1.633, 6.169], [3.964, 7.301, 2.573], [0.774, 8.609, 3.052], [2.231, 9.237, 0.741]], "N": [[5.435, 5.056, 3.647], [1.483, 6.339, 0.946], [2.964, 4.427, 2.434], [2.498, 2.69, 7.193], [6.438, 3.317, 5.748], [6.21, 9.428, 9.44], [9.553, 8.241, 4.567], [4.463, 7.506, 8.11], [2.151, 7.617, 9.867], [0.27, 4.037, 8.198], [2.805, 5.206, 8.714], [1.589, 4.858, 4.817]], "Si": [[9.924, 2.754, 5.446], [2.0, 9.136, 6.361], [10.736, 7.465, 3.346], [9.766, 0.393, 6.432], [9.704, 2.366, 1.182], [1.355, 4.621, 9.473], [10.279, 4.812, 7.653], [6.775, 8.789, 5.962], [6.454, 11.14, 1.102], [3.518, 10.578, 0.914], [0.138, 10.662, 9.842], [1.547, 4.618, 1.435], [3.992, 9.72, 5.393], [0.558, 1.497, 9.864], [5.495, 8.217, 1.818], [4.843, 9.219, 8.347], [4.078, 10.934, 3.422], [9.027, 6.916, 5.724], [7.688, 3.018, 2.14], [2.417, 3.512, 3.828], [3.231, 1.538, 6.046], [10.31, 9.332, 5.996], [8.772, 6.833, 1.941], [6.797, 1.664, 5.196], [6.575, 1.229, 8.594], [9.12, 8.138, 11.296], [8.761, 4.75, 3.362], [5.03, 1.59, 3.565], [4.053, 2.24, 10.999], [9.864, 2.367, 10.266], [5.28, 6.399, 6.983], [6.547, 6.352, 4.142], [6.29, 11.007, 10.204], [6.952, 8.086, 10.275], [6.447, 4.763, 9.555], [8.749, 4.475, 10.104], [1.908, 10.814, 7.96], [7.897, 6.889, 8.387], [4.0, 7.582, 4.476], [5.011, 4.062, 5.066], [1.11, 0.91, 4.926], [5.704, 1.967, 1.339], [0.828, 2.4, 7.67], [8.535, 10.62, 2.099], [10.232, 10.094, 0.438], [7.998, 8.974, 3.8], [5.465, 0.39, 6.708], [10.526, 7.2, 9.63], [5.162, 2.966, 9.137], [1.011, 6.573, 10.702], [1.857, 3.038, 11.11], [2.844, 6.934, 8.442], [2.208, 7.75, 1.872], [3.553, 3.983, 7.734], [0.754, 9.981, 1.691], [8.733, 1.175, 3.12], [4.353, 5.449, 2.333], [2.638, 6.043, 5.627], [11.38, 5.431, 4.68], [5.383, 5.802, 0.048], [11.393, 3.203, 2.57], [11.412, 7.515, 7.254], [2.047, 0.439, 2.363], [7.564, 4.435, 6.428], [2.104, 9.293, 10.315], [8.769, 1.904, 8.116], [0.743, 9.887, 4.582], [4.023, 11.451, 10.339]]}}, "run_times": ["melt and quenches on learned NEPs in LAMMPS, and an anneal on PET-MAD-S 1.6, 6 runs (98 to 102 atoms): 4,020 to 4,595 s each on 4 vCPUs (AMD EPYC).", "r²SCAN+rVV10 relaxation in VASP, 6 runs (98 to 102 atoms): 356 to 1,015 s each on 16 vCPUs (AMD EPYC, Intel Xeon).", "r²SCAN response to a field in VASP, with no result, 2 runs: 66 to 5,238 s each on 16 vCPUs (AMD EPYC, Intel Xeon).", "r²SCAN+rVV10 elastic constants in VASP, 6 runs (98 to 102 atoms): 555 to 1,325 s each on 16 vCPUs (AMD EPYC, Intel Xeon).", "HSE06 levels in VASP, 4 runs (98 to 102 atoms): 98 to 153 s each on 16 vCPUs (AMD EPYC).", "r²SCAN optical spectrum in VASP, 4 runs (98 to 102 atoms): 437 to 656 s each on 16 vCPUs (AMD EPYC, Intel Xeon).", "r²SCAN response to a field in VASP, 2 runs (102 atoms): 1,571 to 1,636 s each on 16 vCPUs (AMD EPYC).", "r²SCAN+rVV10 force constants in VASP, 2 runs (102 atoms): 343 to 433 s each on 16 vCPUs (Intel Xeon)."]}